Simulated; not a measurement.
{"formula": "Sc3Ru3GeP2", "space_group": "P-62m", "property": "Bader charges", "method": {"name": "r²SCAN, with Bader's analysis of the density", "program": "our DFT code", "known_error": "In our tests on over 100 crystals, our DFT code's and VASP's mean charges of an element differed by 0.01 e in the median, and by about 0.3 e at most, in perchlorates, where our DFT code's match a calculation with all the electrons."}, "notes": ["A Bader charge is not an oxidation state: in a salt it's usually smaller, and in an alloy it also counts how the atoms share the space.", "Our own script averages the atoms' charges, and gives any maximum of the density on a bond between two like atoms of a non-metal or metalloid to those atoms.", "Electrons between the atoms, as in an electride, count as an atom's unless the density has a maximum there."], "structure": {"cell": {"a": 6.602, "c": 3.665}, "sites": [["Sc", "3f", 0.4151, 0, 0], ["Ru", "3g", 0.7476, 0, 0.5], ["Ge", "1a", 0, 0, 0], ["P", "2d", "1/3", "2/3", 0.5]], "relaxed_in": "r²SCAN", "starting_structure": "a calculated one from the Open Quantum Materials Database"}, "values": {"mean_charges_e": {"Sc": 1.62, "Ru": -0.66, "Ge": -0.16, "P": -1.36}, "mean_basin_volumes_Å3": {"Sc": 10.0, "Ru": 18.5, "Ge": 14.0, "P": 19.4}}, "ground_state": {"method": "r²SCAN", "program": "our DFT code", "energy_above_hull_meV_per_atom": 0, "magnetic_order": "none"}, "run_times": {"this_property": ["Our DFT code, r²SCAN single point with Bader charges (9 atoms, 896 k-points): 24 s on 4 vCPUs (AMD EPYC)."]}}